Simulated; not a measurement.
{"formula": "CaLaMgAl", "space_group": "F-43m", "property": "orbital make-up of the electronic states", "method": {"name": "r²SCAN, with Löwdin's projections of the states", "program": "our DFT code", "known_error": "In our tests on 61 crystals, our DFT code and VASP agreed within 0.05 eV on a centre and 1 point on a share nine times in ten, but another choice of orbitals often changes a share by 10 to 60% of itself, and typically moves a centre by 0.1 eV, or by 0.3 for an early metal's d and 0.7 for a metal's p."}, "notes": ["Our DFT code projects the states on free atoms' orbitals, made orthogonal by Löwdin's method, and our own script averages over energy, so counts and shares are approximate.", "A shell's centre is the mean energy of the middle 80% of its filled states, over all its element's atoms, and its marks are the means around their 10% and 90% points. Its count includes its share of the bonds, so a formally empty shell has one too.", "Energies are from the Fermi level, and states are counted down to −12 eV, or −17 for La 5d and Al 3p. A shell may have gaps between its marks, so its centre is a mean and needn't be a level. Weight in a distant band can pull a mark far out, and the centre too.", "Densities of states are of both spins, and are converged to about 5%, except beside narrow peaks and in dips. Those at the Fermi level are averaged over about 0.1 eV, so beside a steep edge they take in its tail.", "The rest of the states lies in shells that aren't named, such as most elements' outer s, or in no orbital, as between the atoms. Most metals' empty p shells aren't projected on, so their neighbours' counts and shares take in part of that weight.", "The empty d shell of Ca is projected on for the shares, and not for the counts.", "The d shells of Ca and La are wide enough to take in part of the neighbours' states, so their weight in the filled states and at the Fermi level can be too high.", "The f shell of La is empty in the free atom, so its count is mixed in from other states, and its weight in the filled states and at the Fermi level depends much on the projection."], "values": {"filled_shells": {"La 5d": {"electrons_per_atom": 2.8, "centre_eV": -1.58, "lower_mark_eV": -3.7, "upper_mark_eV": -0.4}, "La 4f": {"electrons_per_atom": 0.1, "centre_eV": -0.78, "lower_mark_eV": -2.1, "upper_mark_eV": -0.2}, "Al 3p": {"electrons_per_atom": 2.8, "centre_eV": -1.38, "lower_mark_eV": -3.1, "upper_mark_eV": -0.5}}, "states_at_the_fermi_level_per_eV_per_atom": 0.41, "mean_states_per_eV_per_atom_in_ranges_from_the_fermi_level": {"−1.5 to 0 eV": 0.73, "−0.3 to 0 eV": 0.39, "0 to 0.3 eV": 0.65, "0 to 1.5 eV": 0.81}, "shares_at_the_fermi_level_percent": {"La 5d": 45, "Ca 3d": 25, "Al 3p": 8, "La 4f": 5, "the rest": 17}, "states_at_the_fermi_level_per_eV_per_atom_of_its_element": {"Ca 3d": 0.41, "La 5d": 0.74, "La 4f": 0.082, "Al 3p": 0.14}}, "structure": {"cell": {"a": 7.699}, "sites": [["Ca", "4a", 0, 0, 0], ["La", "4b", 0.5, 0.5, 0.5], ["Mg", "4c", 0.25, 0.25, 0.25], ["Al", "4d", 0.75, 0.75, 0.75]], "relaxed_in": "r²SCAN", "starting_structure": "a calculated one from the Alexandria database"}, "ground_state": {"method": "r²SCAN", "program": "our DFT code", "energy_above_hull_meV_per_atom": 45, "magnetic_order": "none"}, "notes_on_the_results": {"notes": ["Within 1.5 eV of the Fermi level the density of states, per eV and atom and averaged over about 0.1 eV, is highest (1.89) at the upper end of that range. Within 1.5 eV of the Fermi level it is lowest (0.35) at +0.90 eV."]}, "run_times": {"this_property": ["Our DFT code, r²SCAN single point with density of states, 2 runs (4 atoms, 8×8×8 k-mesh, 15×15×15 k-mesh for the density of states): 11 to 15 s each on 4 vCPUs (AMD EPYC).", "Of these, the runs added for the analysis of the shells (methods run: r²SCAN) used 44 vCPU-seconds.", "Of these, the runs added for the analysis of the Fermi level (methods run: r²SCAN) used 60 vCPU-seconds.", "A calculation may also rest on runs that weren't added for it."]}}